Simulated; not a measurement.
{"formula": "AlMoO(PO4)2", "space_group": "P4/ncc", "property": "vacancy", "of": {"defect": "Al vacancy", "charge": 0}, "method": {"name": "r²SCAN+U (U = 2.7 eV on Mo) supercell, relaxed in a fixed cell", "program": "dft", "known_error": ""}, "notes": ["It is in an antiferromagnetic supercell of 104 atoms that repeats every 12.4 Å.", "In the compound the chemical potential of Al is at most its element's, and wherever it is lower, the vacancy costs less by as much.", "Only the neutral defect was calculated, though in a crystal with a gap a charged one may cost less.", "The remaining notes are on the crystal's structure and ground state.", "The gap in r²SCAN+U may be too narrow, but a U on Mo or W can also open a gap in a crystal that is really a metal.", "r²SCAN+U can choose the wrong magnetic order, or give one to a crystal that really has none.", "A U can give moments to a compound with one d electron that really has none, as it does the metal SrVO₃, and VO₂, whose ions really pair."], "caution": "Some of these results are doubtful; see the notes after them.", "structure": {"origin_choice": 2, "cell": {"a": 8.812, "c": 8.718}, "sites": [["Al", "4b", 0.75, 0.25, 0], ["Mo", "4c", 0.25, 0.25, 0.1708], ["P", "8f", 0.0651, 0.9349, 0.25], ["O", "4c", 0.25, 0.25, 0.4793], ["O", "16g", 0.085, 0.1067, 0.2265], ["O", "16g", 0.1178, 0.6512, 0.6084]], "relaxed_in": "r²SCAN+U (U = 2.7 eV on Mo)", "starting_structure": "a measured one from the Crystallography Open Database"}, "values": {"formation_energy_with_its_atom_put_in_its_element_eV": 13.05, "element_as": "fcc Al (space group Fm-3m)", "change_of_net_moment_muB": 1.0}, "ground_state": {"method": "r²SCAN+U", "program": "dft", "energy_above_hull_meV_per_atom": 0, "magnetic_order": "antiferromagnetic"}, "notes_on_the_results": {"notes": ["Those differ slightly, which adds to the error of any difference between the runs, and can by itself fail a check.", "Relaxing moves the nearest atoms: 4 O by 0.09 to 0.35 Å outwards. The distances that shorten by 0.4 Å or more, to under 3.6 Å, are 2 O–P from 4.00 to 3.51 Å, 3 O–O from 3.44 to 2.98 Å and 2 O–O from 3.87 to 3.35 Å.", "The crystal's gap in r²SCAN+U is 3.11 eV, and the vacancy leaves 7.0 electrons in it, about 0.5 eV above the valence band (from 0.3 to 0.8 eV in this cell), and 6.0 empty states in it, about 1.8 eV above the valence band, and 6.0 empty states in it, about 2.8 eV above the valence band. Further empty levels lie down to about 0.2 eV under the conduction band, and further filled levels lie up to about 0.3 eV above the valence band.", "If Al's charge in the crystal is +3, as was assumed, its vacancy leaves three holes. A U can hold them on single atoms, so relaxations were started with them on chosen atoms, and with none chosen. In the lowest, they go mainly to 3 Mo at 4.7 Å from the empty site. The moment within those atoms' spheres is 0.0 μB, against 0.4 in the crystal. Of the two starts, one ended in that state. The start with none chosen ended with them partly on 2 Mo at 5.3 Å, 0.30 eV higher. No start put a lone hole on a single anion. Other placements may be lower.", "A learned potential (PET-OMat) gave DFT its first guess, and found no other low minimum by pushing the atoms around this vacancy. Three further starting structures for DFT had a new bond between two of the vacancy's anions, or one anion moved into the empty site. Those gave no clearly lower form. Also relaxed: the same site from a starting structure with bonded anions, 0.08 eV higher (its largest move is O's 0.64 Å and its highest filled level lies about 0.7 eV above the valence band)."]}, "run_times": {"this_property": ["The learned potential PET-OMat, relaxations of a supercell with a vacancy (103 atoms, 1 defect position): 4.1 min on 16 vCPUs (AMD EPYC).", "r²SCAN+U relaxation in a fixed cell, 7 runs (2×2×2 k-mesh, spin-polarised): from 2.0 min (104 atoms, 6 steps) to 26 min (103 atoms, 41 steps) on 16 vCPUs (Intel Xeon), summing to 87 min.", "r²SCAN+U relaxation in a fixed cell, 2 runs (103 atoms, 2×2×2 k-mesh, spin-polarised): 20 min (15 steps) and 46 min (13 steps) on 16 vCPUs.", "r²SCAN+U single point, 6 runs (spin-polarised): from 22 s (52 atoms, 16 k-points) to 2.9 min (103 atoms, 16 k-points) on 16 vCPUs (Intel Xeon), summing to 10 min.", "Together these used 45 vCPU-hours.", "Its runs, timed or not, include those on the perfect crystal, but not any shared ones behind its element's energy."]}}